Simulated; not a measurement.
{"formula": "Sr2Au4In3Ga", "space_group": "P-4m2", "property": "electric field gradients and quadrupole couplings", "method": {"name": "r²SCAN", "program": "dft", "known_error": "In our tests on 74 crystals, 83 quadrupole couplings of various elements lay typically 10% from the measured ones, and within 25% four times in five, though small ones can be far off."}, "notes": ["The gradients are for atoms at rest. Vzz is the tensor's principal value of largest size. A coupling is the size of eQVzz/h, for the isotope's tabulated quadrupole moment Q (Stone, IAEA, INDC(NDS)-0833, 2021). A site's number counts its element's sites in the structure's order. The gradients are calculated with harder PAW data than usual, which can change the gradients at elements other than Au by about a tenth.", "Spin–orbit coupling is left out, which can move the gradients at and beside Au and In. In our tests it moved some heavy elements' by next to nothing, and Bi's in Bi₂Se₃ by over half."], "caution": "Some of these results are doubtful; see the notes after them.", "structure": {"cell": {"a": 4.69, "c": 11.027}, "sites": [["Sr", "2g", 0, 0.5, 0.2507], ["Au", "1a", 0, 0, 0], ["Au", "1b", 0.5, 0.5, 0], ["Au", "2g", 0, 0.5, 0.6245], ["In", "1c", 0.5, 0.5, 0.5], ["In", "2g", 0, 0.5, 0.8706], ["Ga", "1d", 0, 0, 0.5]], "relaxed_in": "r²SCAN", "starting_structure": "a calculated one from the Alexandria database"}, "values": {"sites": {"Sr": {"Vzz_1e21_V_per_m2": 1.05, "asymmetry": 0.12, "isotope": "87Sr", "quadrupole_coupling_size_MHz": 7.78, "highest_NQR_line_MHz": 1.29}, "In1": {"Vzz_1e21_V_per_m2": -4.66, "asymmetry": 0.0, "isotope": "115In", "quadrupole_coupling_size_MHz": 87.0, "highest_NQR_line_MHz": 14.5}, "In2": {"Vzz_1e21_V_per_m2": -0.86, "asymmetry": 0.27, "isotope": "115In", "quadrupole_coupling_size_MHz": 16.0, "highest_NQR_line_MHz": 2.66}, "Ga": {"Vzz_1e21_V_per_m2": -2.17, "asymmetry": 0.0, "isotope": "69Ga", "quadrupole_coupling_size_MHz": 8.98, "highest_NQR_line_MHz": 4.49}}}, "ground_state": {"method": "r²SCAN", "program": "dft", "energy_above_hull_meV_per_atom": 45, "magnetic_order": "none"}, "notes_on_the_results": {"notes": ["At Au2, a coarser mesh of k-points changes the gradient by 25%.", "At Au3, a coarser mesh of k-points changes the gradient by 20%.", "By Löwdin's projections, Au1's d orbitals hold 9.67 electrons, and dxy + dx²−y² − (dxz + dyz)/2 − dz² is +0.01, with z along the axis of Vzz; Au2's d orbitals hold 9.67 electrons, and dxy + dx²−y² − (dxz + dyz)/2 − dz² is +0.01, with z along the axis of Vzz; Au3's d orbitals hold 9.61 electrons, and dxy + dx²−y² − (dxz + dyz)/2 − dz² is −0.02, with z along the axis of Vzz. These counts move charge from anions to cations, so they compare only between sites with like neighbours, and to about 0.03 electron. A positive imbalance makes Vzz more positive, but uneven p orbitals, which aren't counted, often outweigh it.", "At Sr, In1, In2 and Ga, a coarser mesh of k-points may change the gradient by up to a quarter, or by 0.04 × 10²¹ V/m² where it is small."]}, "run_times": {"this_property": ["r²SCAN single point with electric field gradients, 2 runs (10 atoms, 800 eV cutoff): 58 s (768 k-points) and 96 s (1,620 k-points) on 16 vCPUs (AMD EPYC).", "r²SCAN single point (10 atoms, 384 k-points): 40 s on 4 vCPUs (AMD EPYC).", "Together these used 44 vCPU-minutes."]}}